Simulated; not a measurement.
{"formula": "WMo4Al", "space_group": "C2/m", "property": "orbital make-up of the electronic states", "method": {"name": "r²SCAN, with Löwdin's projections of the states", "program": "our DFT code", "known_error": "In our tests on 61 crystals, our DFT code and VASP agreed within 0.05 eV on a centre and 1 point on a share nine times in ten, but another choice of orbitals often changes a share by 10 to 60% of itself, and typically moves a centre by 0.1 eV, or by 0.3 for an early metal's d and 0.7 for a metal's p."}, "notes": ["Our DFT code projects the states on free atoms' orbitals, made orthogonal by Löwdin's method, and our own script averages over energy, so counts and shares are approximate.", "A shell's centre is the mean energy of the middle 80% of its filled states, over all its element's atoms, and its marks are the means around their 10% and 90% points. Its count includes its share of the bonds, so a formally empty shell has one too.", "Energies are from the Fermi level, and states are counted down to −17 eV. A shell may have gaps between its marks, so its centre is a mean and needn't be a level. Weight in a distant band can pull a mark far out, and the centre too.", "Densities of states are of both spins, and are converged to about 5%, except beside narrow peaks and in dips. Those at the Fermi level are averaged over about 0.1 eV, so beside a steep edge they take in its tail.", "The rest of the states lies in shells that aren't named, such as most elements' outer s, or in no orbital, as between the atoms. Most metals' empty p shells aren't projected on, so their neighbours' counts and shares take in part of that weight.", "These states are calculated without spin–orbit coupling, which would split W 5d."], "values": {"filled_shells": {"W 5d": {"electrons_per_atom": 4.8, "centre_eV": -2.82, "lower_mark_eV": -4.6, "upper_mark_eV": -0.9}, "Mo 4d": {"electrons_per_atom": 5.2, "centre_eV": -2.49, "lower_mark_eV": -4.6, "upper_mark_eV": -0.7}, "Al 3p": {"electrons_per_atom": 2.2, "centre_eV": -3.1, "lower_mark_eV": -5.7, "upper_mark_eV": -0.7}}, "states_at_the_fermi_level_per_eV_per_atom": 0.5, "mean_states_per_eV_per_atom_in_ranges_from_the_fermi_level": {"−1.5 to 0 eV": 0.9, "−0.3 to 0 eV": 0.58, "0 to 0.3 eV": 0.44, "0 to 1.5 eV": 0.51}, "shares_at_the_fermi_level_percent": {"Mo 4d": 69, "W 5d": 14, "Al 3p": 6, "the rest": 12}, "states_at_the_fermi_level_per_eV_per_atom_of_its_element": {"W 5d": 0.41, "Mo 4d": 0.51, "Al 3p": 0.17}}, "structure": {"cell": {"a": 9.894, "b": 3.146, "c": 6.313, "beta": 108.77}, "sites": [["W", "2a", 0, 0, 0], ["Mo", "4i", 0.3256, 0, 0.6667], ["Mo", "4i", 0.3317, 0, 0.1617], ["Al", "2c", 0, 0, 0.5]], "relaxed_in": "r²SCAN", "starting_structure": "a calculated one from the Alexandria database"}, "ground_state": {"method": "r²SCAN", "program": "our DFT code", "energy_above_hull_meV_per_atom": 90, "magnetic_order": "none"}, "notes_on_the_results": {"notes": ["Within 1.5 eV of the Fermi level the density of states, per eV and atom and averaged over about 0.1 eV, is highest (1.23) at −0.85 eV. Within 1.5 eV of the Fermi level it is lowest (0.37) at +0.35 eV."]}, "run_times": {"this_property": ["Our DFT code, r²SCAN single point with density of states (6 atoms, 864 k-points, 5,324-point k-mesh for the density of states): 41 s on 16 vCPUs (AMD EPYC)."]}}